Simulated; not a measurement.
{"material": "amorphous SiO₂/largely crystalline HfO₂ with an oxide layer of Tc", "family": "dipole layers between amorphous silica and largely crystalline hafnia", "design": {"dopant": "Tc", "codopant": null, "share": 50}, "added_cations_1e14_per_cm2": {"Tc": 7.26}, "method": "Learned potentials made this structure. NEP89 quenched the two films, and PET-MAD relaxed them, and then, with every mass set to 25 u, melted the middle of the stack at 5000 K, held it at 3200 K for 4.5 ps, cooled it to 1400 K in 9 ps and then to 100 K, and relaxed it. r²SCAN at 500 eV (PAW, Γ point, dipole correction) then relaxed it for up to 12 steps, towards 0.12 eV/Å. Atoms tagged 0 stayed where the potentials put them, and those tagged 2 moved as one body. The undoped stacks' and crystalline oxides' values were calculated beforehand in the DFT code, with the same PAW files. A threshold shift is the vacuum step of a blank, which is the same stack with a layer of HfO₂, less this stack's. In trials with Tc alone, no chain of bonds joined the silica to the hafnia in 8 of 11 cells. The shift of such a cell is that of two separate faces with the oxide between them, and not of a bonded gate stack.", "check_against_measurements": "This method missed its check: for six elements, differences between mean shifts were 0.32 V off, where 0.25 was allowed and predicting no change gives 0.44. That supports a large change's direction, and not its size. The other quantities are unchecked. No measured shift was compared for Tc.", "limits": "There is no silicon channel, gate metal or fixed charge, and the layer was put at the interface by hand. The potentials have no explicit long-range electrostatics. PET-MAD's energies favour large dipoles more than r²SCAN's do, so it probably exaggerates differences between layers. The slab's free faces can set its gap. The melt's height is fixed by an assumed volume for each oxide, which the added thickness mostly repeats.", "note": "This is one small glass. Its step scatters from glass to glass by 0.6 to 1.2 V, depending on the layer, so only the mean of many is a prediction. A state's shares are as the DFT code divides it among the atoms, and another division would give other shares.", "zero_of_the_shifts": "The blank only adds HfO₂ to HfO₂, which should shift nothing, yet its vacuum step lies 0.26 ± 0.05 V from that of the stack with no layer, for an unknown cause. So the zero of these shifts is unsure by about that much, and those from the blank were mostly more negative than the measured ones.", "left_out_of_the_mean_because": "the gap was under 0.2 eV", "r2SCAN": {"vacuum_step_hafnia_less_silica_eV": 0.138, "slab_gap_eV": 0.053, "highest_filled_state_shares": {"Si": 0.0, "O": 0.93, "Hf": 0.05, "Tc": 0.01}, "lowest_empty_state_shares": {"Si": 0.02, "O": 0.48, "Hf": 0.0, "Tc": 0.51}, "threshold_shift_V": -0.759, "largest_force_left_eV_per_angstrom": 0.107, "dopants": {"Tc": {"effective_coordination_number": 3.88, "oxygen_bond_angstrom": 1.719, "share_of_its_oxygens_on_Si": 0.12, "share_of_its_oxygens_on_Hf": 0.33}}, "Si_O_Si_bridges": 46, "oxygens_on_one_Si": 4, "O_O_bonds": 0}, "structure_from_the_learned_potentials": {"cell_angstrom": [10.5, 10.5, 33.0], "elements": "Si O O Si Si O O O O Si O O O Si O Si O Si O O O O Si O Si Si Si Si O O Si O O O Si Si Si Si O O O O Si O O O Si O O O O O O O O Si O O O O O O O O O Si O Si O Si O Si O O O Hf O O Hf O Hf Hf Hf O O Hf Hf O Hf O O O Hf O Hf O O O O O Hf Hf O O Hf O Hf O O O O O O Hf Hf O O Hf O O O O O Hf O Hf O O O Hf O Hf O O O Hf Hf O O Hf O O O O O O O O Tc O O Tc O O O O O O O O O O Tc Tc Tc O O O O Tc O O Tc O O O Tc O O O", "tags": "011110101110101011011100011100110011010010000101001111111101111000100001212211212121211222211211112122212211112111122122121122222212211212112121111111111111111111111111111111111111", "positions_angstrom": [[6.169, 8.598, 8.787], [0.531, 10.4, 11.782], [9.618, 3.168, 10.036], [9.593, 9.961, 11.257], [7.092, 5.886, 11.667], [3.147, 6.063, 7.028], [3.035, 5.352, 11.302], [7.966, 6.501, 6.284], [5.485, 8.314, 10.287], [7.293, 10.316, 13.327], [2.708, 5.467, 16.266], [3.481, 0.656, 8.447], [8.681, 8.831, 20.546], [1.668, 5.991, 7.718], [6.01, 9.786, 12.504], [1.436, 3.488, 6.419], [2.166, 9.432, 13.534], [1.701, 0.306, 12.799], [7.749, 8.847, 8.978], [1.453, 4.159, 14.388], [5.044, 1.233, 10.459], [1.715, 7.567, 11.648], [9.06, 3.06, 6.764], [9.16, 4.525, 7.409], [2.323, 1.757, 8.635], [9.777, 4.205, 11.288], [4.203, 4.702, 12.241], [1.744, 6.207, 10.764], [2.502, 4.258, 5.405], [5.231, 5.897, 5.628], [8.559, 7.665, 9.71], [8.376, 4.868, 11.894], [0.892, 1.212, 9.157], [1.892, 6.64, 9.198], [5.568, 8.314, 11.927], [0.495, 2.939, 13.907], [6.396, 6.218, 6.772], [2.559, 7.95, 12.987], [6.425, 4.864, 7.709], [9.197, 1.808, 7.798], [9.647, 2.76, 14.849], [5.918, 7.503, 7.627], [6.14, 3.351, 7.132], [2.119, 2.193, 7.083], [5.834, 2.175, 8.201], [2.896, 2.674, 9.87], [3.899, 4.96, 6.055], [4.13, 7.926, 12.562], [10.445, 3.09, 5.824], [4.702, 3.563, 6.383], [2.148, 6.836, 14.103], [2.913, 0.843, 11.892], [0.353, 5.372, 10.94], [10.403, 3.281, 12.456], [5.691, 5.074, 11.701], [3.744, 1.966, 11.1], [4.137, 3.097, 12.149], [9.118, 0.561, 10.161], [7.493, 2.953, 6.249], [3.91, 5.011, 13.816], [7.5, 6.58, 10.278], [9.582, 8.426, 10.7], [1.238, 1.492, 13.831], [9.209, 6.753, 8.615], [0.376, 6.528, 6.797], [5.028, 0.92, 8.866], [8.629, 9.938, 12.551], [9.854, 1.72, 9.28], [5.696, 10.062, 8.366], [9.309, 6.097, 7.167], [1.32, 4.409, 7.778], [2.551, 5.36, 14.65], [7.372, 10.096, 25.777], [2.083, 3.446, 23.988], [2.118, 2.36, 27.542], [5.622, 3.732, 26.067], [0.431, 8.485, 21.801], [9.023, 0.968, 23.464], [3.874, 6.315, 27.17], [9.352, 2.021, 17.915], [2.122, 3.73, 26.069], [9.774, 7.27, 20.319], [9.121, 8.982, 26.07], [6.864, 0.271, 21.923], [5.624, 5.17, 27.593], [2.113, 4.632, 22.362], [9.155, 4.61, 22.226], [7.37, 7.57, 25.586], [0.374, 6.317, 27.17], [0.369, 7.569, 25.585], [9.122, 7.611, 27.543], [5.695, 1.012, 23.99], [0.387, 7.238, 23.468], [5.624, 10.42, 27.592], [0.39, 1.998, 23.495], [8.178, 4.321, 16.68], [3.776, 5.788, 21.924], [9.143, 3.428, 23.959], [2.119, 7.61, 27.545], [4.179, 1.797, 19.331], [2.121, 8.981, 26.071], [7.374, 6.316, 27.169], [3.866, 7.569, 25.586], [0.861, 2.139, 19.67], [0.372, 1.067, 27.167], [0.372, 10.094, 25.779], [7.3, 2.048, 23.526], [8.32, 6.365, 21.452], [5.039, 3.508, 17.321], [6.836, 2.075, 18.876], [0.368, 2.318, 25.583], [9.809, 6.36, 15.798], [5.36, 10.024, 16.931], [5.388, 4.479, 22.081], [7.414, 7.332, 23.4], [9.122, 10.42, 27.593], [3.865, 2.318, 25.584], [2.258, 9.915, 22.249], [0.374, 4.846, 25.78], [2.122, 10.419, 27.594], [7.326, 3.562, 22.094], [5.619, 2.362, 27.538], [0.402, 3.401, 22.068], [4.022, 7.236, 23.448], [2.125, 5.168, 27.595], [3.872, 1.068, 27.168], [9.119, 2.362, 27.539], [3.872, 4.845, 25.78], [5.62, 7.611, 27.541], [9.122, 3.732, 26.067], [5.518, 4.257, 20.04], [7.373, 1.068, 27.166], [3.871, 10.094, 25.78], [5.838, 6.062, 23.325], [6.468, 8.218, 21.665], [5.621, 8.982, 26.069], [3.994, 1.921, 23.558], [7.367, 2.321, 25.583], [5.508, 3.495, 23.913], [9.315, 10.02, 21.987], [9.123, 5.17, 27.593], [2.092, 6.136, 23.732], [7.373, 4.847, 25.777], [5.653, 8.522, 23.992], [1.408, 0.422, 17.564], [0.328, 4.436, 17.424], [3.734, 3.254, 22.009], [9.112, 6.365, 18.554], [7.779, 2.677, 14.87], [4.143, 0.402, 22.045], [6.909, 4.007, 14.374], [5.525, 9.687, 21.461], [2.221, 0.897, 23.692], [4.136, 6.337, 18.539], [2.75, 4.106, 18.907], [7.39, 1.451, 13.534], [5.399, 9.819, 19.818], [9.217, 3.943, 20.059], [8.951, 1.119, 20.554], [0.203, 8.724, 18.814], [7.146, 7.952, 17.138], [7.119, 1.891, 16.168], [9.702, 2.323, 19.53], [5.364, 2.904, 18.875], [6.19, 8.842, 16.08], [1.448, 6.44, 18.934], [2.108, 8.669, 23.873], [3.906, 8.533, 21.91], [2.755, 8.572, 17.651], [9.452, 5.382, 17.122], [9.15, 6.109, 23.761], [7.28, 9.67, 14.816], [1.694, 9.567, 18.512], [0.41, 5.906, 21.731], [0.544, 0.524, 21.997], [5.071, 7.82, 15.352], [2.702, 5.595, 18.13], [2.35, 9.974, 20.087], [6.699, 7.25, 12.521], [9.042, 8.73, 23.686]]}, "structure_after_r2SCAN": {"cell_angstrom": [10.5, 10.5, 33.0], "elements": "Si O O Si Si O O O O Si O O O Si O Si O Si O O O O Si O Si Si Si Si O O Si O O O Si Si Si Si O O O O Si O O O Si O O O O O O O O Si O O O O O O O O O Si O Si O Si O Si O O O Hf O O Hf O Hf Hf Hf O O Hf Hf O Hf O O O Hf O Hf O O O O O Hf Hf O O Hf O Hf O O O O O O Hf Hf O O Hf O O O O O Hf O Hf O O O Hf O Hf O O O Hf Hf O O Hf O O O O O O O O Tc O O Tc O O O O O O O O O O Tc Tc Tc O O O O Tc O O Tc O O O Tc O O O", "tags": "011110101110101011011100011100110011010010000101001111111101111000100001212211212121211222211211112122212211112111122122121122222212211212112121111111111111111111111111111111111111", "positions_angstrom": [[6.169, 8.598, 8.787], [0.524, 10.445, 11.816], [9.613, 3.179, 10.001], [9.63, 9.953, 11.237], [7.114, 5.855, 11.659], [3.147, 6.063, 7.028], [3.035, 5.331, 11.246], [7.966, 6.501, 6.284], [5.504, 8.286, 10.283], [7.351, 10.242, 13.3], [2.951, 5.378, 16.185], [3.481, 0.656, 8.447], [8.902, 8.347, 20.254], [1.668, 5.991, 7.718], [6.033, 9.749, 12.501], [1.436, 3.488, 6.419], [2.189, 9.431, 13.515], [1.742, 0.308, 12.788], [7.749, 8.847, 8.978], [1.536, 4.186, 14.304], [5.062, 1.24, 10.45], [1.715, 7.544, 11.663], [9.06, 3.06, 6.764], [9.16, 4.525, 7.409], [2.323, 1.757, 8.635], [9.799, 4.198, 11.263], [4.229, 4.696, 12.161], [1.741, 6.203, 10.758], [2.502, 4.258, 5.405], [5.231, 5.897, 5.628], [8.6, 7.692, 9.704], [8.391, 4.821, 11.897], [0.892, 1.212, 9.157], [1.892, 6.64, 9.198], [5.582, 8.281, 11.928], [0.597, 2.955, 13.832], [6.396, 6.218, 6.772], [2.575, 7.944, 12.988], [6.425, 4.864, 7.709], [9.197, 1.808, 7.798], [9.711, 2.747, 14.712], [5.918, 7.503, 7.627], [6.14, 3.351, 7.132], [2.119, 2.193, 7.083], [5.834, 2.175, 8.201], [2.909, 2.678, 9.853], [3.899, 4.96, 6.055], [4.133, 7.92, 12.534], [10.445, 3.09, 5.824], [4.702, 3.563, 6.383], [2.197, 6.841, 14.12], [2.932, 0.8, 11.825], [0.333, 5.396, 10.903], [10.524, 3.273, 12.365], [5.712, 5.043, 11.579], [3.75, 1.957, 11.083], [4.132, 3.09, 12.129], [9.124, 0.573, 10.174], [7.493, 2.953, 6.249], [3.996, 5.061, 13.72], [7.579, 6.61, 10.325], [9.696, 8.458, 10.594], [1.354, 1.522, 13.802], [9.209, 6.753, 8.615], [0.376, 6.528, 6.797], [5.028, 0.92, 8.866], [8.634, 9.769, 12.486], [9.854, 1.72, 9.28], [5.696, 10.062, 8.366], [9.309, 6.097, 7.167], [1.32, 4.409, 7.778], [2.657, 5.356, 14.594], [7.612, 9.532, 25.458], [2.327, 2.882, 23.662], [2.359, 1.797, 27.223], [5.863, 3.168, 25.748], [0.652, 7.964, 21.485], [9.259, 0.447, 23.128], [4.114, 5.752, 26.851], [9.608, 1.68, 17.573], [2.362, 3.167, 25.75], [10.001, 6.785, 20.07], [9.362, 8.418, 25.751], [7.089, -0.25, 21.552], [5.865, 4.606, 27.274], [2.352, 4.109, 22.07], [9.398, 4.089, 21.944], [7.611, 7.006, 25.266], [0.614, 5.753, 26.851], [0.61, 7.005, 25.266], [9.362, 7.048, 27.224], [5.936, 0.469, 23.637], [0.624, 6.703, 23.171], [5.864, 9.857, 27.273], [0.64, 1.464, 23.175], [8.209, 3.96, 16.467], [4.009, 5.265, 21.635], [9.382, 2.886, 23.64], [2.36, 7.047, 27.226], [4.298, 1.453, 18.989], [2.362, 8.417, 25.752], [7.614, 5.753, 26.85], [4.107, 7.005, 25.267], [1.156, 1.748, 19.301], [0.613, 0.504, 26.848], [0.612, 9.531, 25.46], [7.533, 1.526, 23.199], [8.565, 5.868, 21.163], [5.238, 3.141, 16.993], [6.988, 1.639, 18.565], [0.609, 1.755, 25.264], [9.606, 6.162, 15.475], [5.21, 9.958, 16.738], [5.636, 3.964, 21.778], [7.65, 6.825, 23.079], [9.362, 9.856, 27.274], [4.106, 1.755, 25.265], [2.504, 9.382, 21.927], [0.614, 4.282, 25.461], [2.363, 9.856, 27.275], [7.57, 3.054, 21.76], [5.86, 1.798, 27.219], [0.632, 2.872, 21.753], [4.259, 6.712, 23.13], [2.365, 4.605, 27.276], [4.113, 0.504, 26.849], [9.36, 1.798, 27.22], [4.113, 4.282, 25.46], [5.86, 7.048, 27.222], [9.363, 3.169, 25.748], [5.719, 3.841, 19.717], [7.613, 0.505, 26.847], [4.112, 9.531, 25.461], [6.093, 5.541, 22.997], [6.681, 7.678, 21.296], [5.862, 8.419, 25.75], [4.224, 1.38, 23.233], [7.608, 1.757, 25.264], [5.764, 2.944, 23.588], [9.57, 9.527, 21.673], [9.364, 4.607, 27.274], [2.323, 5.589, 23.445], [7.614, 4.284, 25.458], [5.891, 7.992, 23.657], [1.712, -0.075, 17.199], [0.443, 4.335, 16.988], [3.986, 2.738, 21.699], [9.148, 6.048, 18.241], [7.857, 2.577, 14.88], [4.373, -0.12, 21.698], [6.764, 3.727, 14.377], [5.755, 9.152, 21.12], [2.462, 0.342, 23.377], [4.278, 6.192, 18.622], [2.938, 3.931, 18.556], [7.563, 1.371, 13.474], [5.551, 9.295, 19.484], [9.502, 3.525, 19.73], [9.255, 0.672, 20.185], [0.278, 8.387, 18.432], [7.156, 8.073, 17.238], [7.253, 1.572, 16.041], [9.992, 1.91, 19.197], [5.53, 2.505, 18.541], [6.216, 8.802, 16.06], [1.506, 6.14, 18.911], [2.341, 8.125, 23.539], [4.129, 7.997, 21.585], [2.765, 7.89, 17.275], [9.469, 5.132, 16.801], [9.378, 5.574, 23.468], [7.332, 9.609, 14.796], [1.843, 9.05, 18.143], [0.638, 5.383, 21.462], [0.804, 0.012, 21.659], [5.267, 7.637, 15.304], [2.874, 5.522, 18.04], [2.536, 9.374, 19.711], [6.673, 7.186, 12.535], [9.287, 8.203, 23.36]]}, "run_times": ["melt and quench of 2 cells with the learned potential PET-MAD, 64 runs (180 atoms): 2,883 to 8,793 s each on 4 vCPUs (AMD EPYC, Intel Xeon).", "r²SCAN relaxation, 114 runs (180 atoms): 167 to 1,161 s each on 16 vCPUs (AMD EPYC, Intel Xeon).", "HSE06 single point, 4 runs (180 atoms): 916 to 1,909 s each on 16 vCPUs (AMD EPYC, Intel Xeon).", "r²SCAN relaxation (180 atoms): 895 s on 16 vCPUs (AMD EPYC)."]}